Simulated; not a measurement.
{"formula": "NaV3O6(SO4)2", "space_group": "R32", "property": "refractive index and optical absorption", "method": {"name": "r²SCAN by independent particles, moved to HSE06's gap, without excitons, local fields, phonons or spin–orbit coupling", "program": "dft", "known_error": "In our tests on 54 crystals with direct gaps over 1.2 eV, it missed the refractive index measured below the gap by 3% on average, while Abbe numbers were about a quarter too high, and absorption near the edge was often only half the measured."}, "notes": ["The onsets share the error of HSE06's gap. In our tests on 25 oxides of early transition metals to which it gave 2 to 4 eV, HSE06 missed the measured gap, mostly an edge of absorption, by 0.4 eV on average, and was usually too wide.", "Coordinates of k are in the reciprocal axes of the conventional cell.", "The remaining notes are on the crystal's structure and ground state.", "In our tests on thirteen oxides of pentavalent V, the gap in r²SCAN was from 13% narrower than the measured one to 30% wider, and more often wider."], "values": {"refractive_index_at_long_wavelengths": 2.04, "electronic_permittivity": 4.16, "refractive_index_at_589_nm": 2.12, "refractive_index_at_589_nm_by_polarisation": {"across c": 2.21, "along c": 1.94}, "birefringence_at_long_wavelengths": 0.232, "birefringence_at_589_nm": 0.269, "abbe_number": 17, "onset_of_direct_absorption_at_1_per_μm_eV": 3.93, "onset_above_band_gap_eV": 0.46, "onset_of_direct_absorption_at_10_per_μm_eV": 4.36, "direct_absorption_at_589_nm_per_μm": 0, "efficiency_of_an_ideal_solar_cell_0.5_μm_thick_by_direct_absorption_percent": 0.3}, "structure": {"cell": {"a": 6.954, "c": 17.558}, "sites": [["Na", "3a", 0, 0, 0], ["V", "9e", 0.4522, 0, 0.5], ["S", "6c", 0, 0, 0.3038], ["O", "6c", 0, 0, 0.3844], ["O", "18f", 0.0823, 0.5424, 0.8109], ["O", "18f", 0.1, 0.5444, 0.3942]], "relaxed_in": "r²SCAN", "starting_structure": "a calculated one from the Materials Project"}, "ground_state": {"method": "r²SCAN", "program": "dft", "energy_above_hull_meV_per_atom": 43, "magnetic_order": "none"}, "notes_on_the_results": {"notes": ["Every transition is moved up by 1.21 eV, which makes the least direct gap 3.59 eV, as in HSE06. The band gap in HSE06 is 3.47 eV, and without phonons nothing is absorbed between the two.", "The transition across r²SCAN's least direct gap, at the zone-boundary point k = (0, 0.5, 1), is forbidden or nearly so: its Kane energy 2|p|²/m is under 0.01 eV. The first transition at that point whose mean Kane energy is 1 eV or more lies 1.42 eV higher.", "Direct absorption that is under 1 per μm, but can still matter in a thick piece, begins at the least direct gap of 3.59 eV.", "Some polarisation reaches 1 per μm at 3.90 eV, and at 4.00 eV all of them do, a spread of 0.10 eV. By axis, it is first reached at 3.90 eV across c and 4.00 eV along c.", "Up to 11 eV, the mean ε₂, smoothed by 0.1 eV, has peaks of 7.3 at 5.3 eV, 5.3 at 7.2 eV, 2.7 at 8.2 eV and 2.7 at 9.2 eV."]}, "run_times": {"this_property": ["HSE06 single point with band energies (20 atoms, 50 k-points, bands at 3 k-points): 20 s on 16 vCPUs (AMD EPYC).", "r²SCAN single point with independent-particle optics (20 atoms, 4×4×4 k-mesh, 143 bands, k·p interpolation between the k-points): 39 s on 4 vCPUs (Intel Xeon).", "r²SCAN single point with independent-particle optics (20 atoms, 4×4×4 k-mesh, 1 k-point for the optics, 43 empty bands): 17 s on 4 vCPUs (Intel Xeon).", "Together these used 9.1 vCPU-minutes."]}}